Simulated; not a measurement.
{"formula": "C18H8N4O2", "space_group": "C2/m", "property": "spin–orbit splittings at the band edges", "method": {"name": "r²SCAN with spin–orbit coupling", "program": "dft", "known_error": "In our tests on 11 semiconductors with no atom heavier than tellurium, r²SCAN's split-off energies were typically 5% under the measured ones (in Carrier and Wei, arXiv:cond-mat/0403409), while its gaps are usually too narrow, and its spin splittings have had only one test against measurement (Sakano et al., arXiv:1205.3005)."}, "notes": ["The bands, and so the gap, were made self-consistent with spin–orbit coupling, with no atom moved.", "The crystal has an inversion, which with time reversal keeps every level twofold, so no band's spins are split.", "Coordinates of k are in the reciprocal axes of the conventional cell."], "caution": "The crystal's structure or ground state is in some doubt; see the notes after the results.", "values": {"r²SCAN_gap_without_the_coupling_eV": 1.69, "r²SCAN_gap_with_the_coupling_eV": 1.69, "valence_top_at": "Γ", "conduction_bottom_at": "zone-boundary point k = (0, 1, 0.5)", "valence_spin_splitting_meV": 0, "valence_spin_splitting_coefficient_α_eV_Å": 0, "conduction_spin_splitting_meV": 0, "conduction_spin_splitting_coefficient_α_eV_Å": 0}, "structure": {"cell": {"a": 10.333, "b": 15.953, "c": 3.683, "beta": 93.72}, "sites": [["C", "4i", 0.1281, 0, 0.2057], ["C", "8j", 0.0611, 0.2306, 0.1012], ["C", "8j", 0.0603, 0.3729, 0.1033], ["C", "8j", 0.0618, 0.0794, 0.0989], ["C", "8j", 0.1213, 0.154, 0.1977], ["H", "8j", 0.1076, 0.4313, 0.186], ["H", "8j", 0.2133, 0.1553, 0.3565], ["O", "4i", 0.2338, 0, 0.3788], ["N", "8j", 0.1205, 0.3036, 0.2046]], "relaxed_in": "r²SCAN+rVV10", "starting_structure": "a measured one from the Crystallography Open Database"}, "ground_state": {"method": "r²SCAN+rVV10", "program": "dft", "energy_above_hull_meV_per_atom": 273, "magnetic_order": "none"}, "notes_on_the_results": {"notes": ["Without the coupling, neither edge is a threefold level that lies clear of the other bands, so no split-off energy is given.", "The remaining notes are on the crystal's structure and ground state.", "Its volume ends 6% smaller than in the measured structure from which it began. The calculation leaves out thermal and zero-point expansion.", "In our tests on crystals of molecules, so narrow a gap in r²SCAN+rVV10 was typically 25 to 40% narrower than HSE06's, which may itself be too narrow."]}, "run_times": {"this_property": ["r²SCAN single point (32 atoms, 40 k-points): 10 s on 4 vCPUs (AMD EPYC).", "r²SCAN single point (32 atoms, 144 k-points): 7 s on 16 vCPUs (AMD EPYC).", "r²SCAN single point with band energies, 2 runs (32 atoms, 40 k-points): 9 s (bands at 34 k-points) and 11 s (bands at 91 k-points) on 16 vCPUs (AMD EPYC).", "r²SCAN+SOC single point with band energies (32 atoms, 40 k-points, with a search for the band edges over many further k-points): 13 s on 16 vCPUs (AMD EPYC).", "Together these used 11 vCPU-minutes."]}}